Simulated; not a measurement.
{"what": "the F 1s, Si 2p and O 1s XPS lines at a defect", "defect": "a dangling bond on Si, backed by two N and one O", "passivant": "F", "place": "1.9 Å into the amorphous Si₄O₅N₂ from interface 1, Si(001) under Si₄O₅N₂", "stack": "Si₄O₅N₂ on Si(001)", "series": ["XPS lines: one dangling bond's passivants (at H150, a dangling bond on Si, backed by two N and one O) in a stack of Si₄O₅N₂ on Si(001), by the passivant", "XPS lines: F on the dangling bonds in a stack of Si₄O₅N₂ on Si(001)"], "model": "The clean cell has 236 atoms and is 11.5 × 11.5 Å in the plane. It repeats 18 Å of Si and 11 Å of amorphous Si₄O₅N₂, with no vacuum. In the plane the Si has r²SCAN's lattice constant (a = 5.444 Å). The film is one small, fully bonded network of about 2.4 g/cm³, which stands in for the glass. The channel's atoms with one, two and three bonds to O or N number 4, 4 and 1 at interface 1, and 4, 5 and 3 at interface 2. The cell is one of 48 networks that were annealed by switching bonds under a model of springs, with six H atoms on chosen sorts of site. The learned potential PET-MAD relaxed the lowest, and r²SCAN chose among eight for a low energy, a clean gap, a small field in the channel and a usual density. The cell was aged until 47 anneals and pushes with PET-MAD proposed nothing that r²SCAN put 0.01 eV lower. r²SCAN then relaxed its atoms and its period. A real interface has many local structures, and this is only one.", "method": "XPS binding energies by ΔSCF in VASP 6.6.1, with plane waves to 420 eV and PAW potentials, in the screened hybrid HSE06, the meta-GGA r²SCAN and the GGA PBEsol, each self-consistent. A binding energy is the total energy with one core electron taken from one atom, less the ground state's, with the atoms held. The valence electrons relax about the hole. The hole is spherical and has no spin, and the other core electrons are frozen, so there are no multiplets, spin–orbit splittings, satellites or widths. The structures were relaxed beforehand in our DFT code's HSE06. The runs have the one k-point (¼, ¼, ¼). The electron leaves the cell, and the hole's periodic images are removed by this study's own solution of Komsa and Pasquarello's model, with the layers' calculated optical permittivities. That leaves a lone hole at its nearest interface, with the thick layer on each side going on for ever, and with any layer of under 8.5 Å between them as it is. No layer has free carriers. The defect has the lowest form that a search found near its site, from starts that were built by rule or proposed by learned potentials. It's named as it was built, and its bonds show what it became. Only a few of the added and near atoms have a hole. Most near ones were picked for a bond to an added atom or for the largest change of their potential in our DFT code, so they aren't typical. Each charge has the spin that a search for lower electronic states found in our DFT code, and keeps it with the hole. Of the charges that stayed at the defect, those given are up to three that HSE06 has lowest as the Fermi level crosses the gap of Si, with the one at its top, and the neutral one of a bare O vacancy. None under −4 was tried, and those over +4 only for some impurities and added protons. The defect's own images are removed by that model too, with static permittivities, and its cell is lined up with the clean stack at the far atoms. The PAW files are F, H, N, O and Si_GW. VASP's warning from BRMIX comes once, as a charged cell's run starts from neutral atoms' densities, and is harmless there. Where mixing didn't settle, a run went on by direct minimisation, and any error from FEXCP is that first try's.", "known_errors": "Against measurements, this study's HSE06 values (r²SCAN's at metals) were off on average by 0.32 eV (28.4%) in 55 shifts of atoms at interfaces or defects (with the right sign in 50 of the 51 of 0.3 eV or more), 0.33 eV (12.1%) in 16 shifts between layers (with the right sign in 16 of the 16 of 0.3 eV or more) and 0.42 eV (42% of a typical shift of 1 eV) in 38 lines counted from another element's or from a metal's Fermi level. Our marks are 25% with nine right signs in ten for each of the first two groups, and 0.5 eV for the third. By those, the first misses. Without GeO₂'s values, whose miss led us to change Ge's PAW file, the first group was 0.29 eV (26.6%) off, and the first misses. 49 more measured values have no calculated one. A measured peak's assignment to a bonding is itself often inferred, and some were measured on another shell, as Ga's and Ge's 3d. Of the shifts in the first two groups, Si's 36 were 0.20 eV (10.8%) off; O's 12 were 0.50 eV (32.1%) off. As a test of the frozen core, HSE06's shifts between gas molecules were set against all-electron ΔSCF in PySCF: F 1s was, on average over 9 shifts, 0.05 eV (3%) off, mostly too large; Si 2p was, on average over 5 shifts, 0.26 eV (12%) too large; O 1s was, on average over 15 shifts, 0.02 eV (1%) off. In r²SCAN, a cell of twice the area moved six shifts in three clean stacks by up to 0.04 eV (4% of a shift of 1 eV), and a 4 × 4 mesh of k-points by up to 0.01. A shift between two layers includes this model's interface dipole. Its error can only be judged from the band offsets, which have the functional's own error too. Over this study's defects the size checks average 0.02, 0.03 and 0.07 eV at charges 0, ±1 and ±2 (about 9, 3 and 6% of the initial-state changes), though far-reaching forms have none. At ±3 and ±4, where few have one, the correction for the defect's images averages 0.4 eV (25%). No higher charge has one, so those are the least sure. ", "conventions": "A shift is positive where the binding energy is higher, and counts from a layer's mean line in the clean stack: Si 2p from that of the Si and O 1s from that of the amorphous Si₄O₅N₂. A mean line is that of the layer's regular inner atoms, with their mean initial state and the mean screening of up to three of them. A shift's initial-state part is that of the core's Kohn–Sham level in the ground state, and its final-state part is the rest, which comes from how the hole is screened. Each binding energy is calculated as a difference from the same line in a gas, and put on an absolute scale by the measured F 1s at 694.23 eV in HF (as given in Huang, J. Chem. Theory Comput., 20, 7990, 2024), Si 2p at 107.3 eV in SiH₄ (as given in Ozaki, arXiv:1607.05544, 2016) and O 1s at 539.9 eV in H₂O (as given in Huang, J. Chem. Theory Comput., 20, 7990, 2024). A shift uses no measured value. The valence edge of Si is its bulk's, at the layer's middle in the clean stack, in each functional's own bands, and a crystal's includes spin–orbit coupling. Its distance from this cell's last filled level is our DFT code's, with r²SCAN's for PBEsol. A measurement from the Fermi level is higher by that level's height over the edge. An IAO charge is an atom's charge in our DFT code's intrinsic atomic orbitals, in HSE06, without the hole. Atoms keep their numbers in the clean stack. A depth counts from the plane that divides two layers, which an interface's own atoms can lie on either side of. Both interfaces are Si(001) under Si₄O₅N₂. Added atoms follow the last. A change is an atom's binding energy with the defect, less its own in the clean stack. Places in Å count from the defect's centre, with z across the layers.", "mean_lines_of_the_clean_stack": [{"line": "Si 2p", "layer": "Si", "inner_atoms": 81, "of_which_a_hole_counts_in_the_mean": 1, "shift_eV": "the zero", "Si 2p binding energy from the valence edge of Si, eV": {"HSE06": 99.16, "r²SCAN": 99.3, "PBEsol": 99.62}, "standard_deviation_of_their_initial_state_shifts_in_PBEsol_eV": 0.12, "slope_of_the_layer's_initial_state_shifts_along_z_in_PBEsol_eV_per_nm": 0.03, "part of the line that is screening by the other layers, in the continuum model, eV": 0.02}, {"line": "Si 2p", "layer": "amorphous Si₄O₅N₂", "inner_atoms": 14, "of_which_a_hole_counts_in_the_mean": 3, "shift_eV": {"HSE06": 3.64, "r²SCAN": 3.76, "PBEsol": 3.39}, "Si 2p binding energy from the valence edge of Si, eV": {"HSE06": 102.8, "r²SCAN": 103.06, "PBEsol": 103.01}, "standard_deviation_of_their_initial_state_shifts_in_PBEsol_eV": 0.24, "slope_of_the_layer's_initial_state_shifts_along_z_in_PBEsol_eV_per_nm": -0.26, "part of the line that is screening by the other layers, in the continuum model, eV": -0.2}, {"line": "O 1s", "layer": "amorphous Si₄O₅N₂", "inner_atoms": 17, "of_which_a_hole_counts_in_the_mean": 3, "shift_eV": "the zero", "O 1s binding energy from the valence edge of Si, eV": {"HSE06": 532.01, "r²SCAN": 532.35, "PBEsol": 532.5}, "standard_deviation_of_their_initial_state_shifts_in_PBEsol_eV": 0.14, "slope_of_the_layer's_initial_state_shifts_along_z_in_PBEsol_eV_per_nm": -0.26, "part of the line that is screening by the other layers, in the continuum model, eV": -0.19}], "the_same_atoms_in_the_clean_stack": [{"atom": "Si149", "place": "1.9 Å into the amorphous Si₄O₅N₂ from interface 1", "bonds_angstrom": {"H150": 1.465, "O197": 1.624, "N126": 1.738, "N128": 1.777}, "iao_charge": 1.38, "Si 2p shift, eV": {"HSE06": 2.69, "r²SCAN": 2.79, "PBEsol": 2.48}, "parts_of_PBEsol's_shift_eV": {"initial_state": 0.93, "final_state": 1.55}}, {"atom": "O190", "place": "5.4 Å into the amorphous Si₄O₅N₂ from interface 1", "bonds_angstrom": {"Si170": 1.618, "Si161": 1.633}, "bond_angles_degrees": [125], "iao_charge": -0.91, "O 1s shift, eV": {"HSE06": -0.07, "r²SCAN": -0.09, "PBEsol": -0.08}, "parts_of_PBEsol's_shift_eV": {"initial_state": -0.11, "final_state": 0.03}}], "with_the_defect": [{"charge": "0", "net_spin_moment_mu_B": 0, "Fermi levels at which our DFT code's HSE06 has it lowest of the charges that stayed at the defect, in eV over the valence edge of Si where that layer comes nearest, in a gap of 1.13 eV": [0.0, 1.13], "place": "2.4 Å into the amorphous Si₄O₅N₂ from interface 1", "new_bonds_angstrom": {"Si149–F237": 1.58}, "atoms_with_a_hole": [{"atom": "F237", "which": "added", "place": "2.9 Å into the amorphous Si₄O₅N₂ from interface 1", "bonds_angstrom": {"Si149": 1.58}, "iao_charge": -0.53, "F 1s binding energy from the valence edge of Si, eV": {"HSE06": 685.93, "r²SCAN": 686.32, "PBEsol": 686.39}}, {"atom": "Si149", "which": "bonded to the added F", "place": "1.8 Å into the amorphous Si₄O₅N₂ from interface 1", "bonds_angstrom": {"F237": 1.58, "O197": 1.606, "N126": 1.723, "N128": 1.756}, "iao_charge": 1.74, "Si 2p shift, eV": {"HSE06": 3.57, "r²SCAN": 3.66, "PBEsol": 3.28}, "parts_of_PBEsol's_shift_eV": {"initial_state": 1.56, "final_state": 1.72}, "change_eV": {"HSE06": 0.88, "r²SCAN": 0.87, "PBEsol": 0.8}, "parts_of_PBEsol's_change_eV": {"initial_state": 0.63, "final_state": 0.17}}, {"atom": "O190", "which": "3.3 Å from the defect's centre", "place": "5.4 Å into the amorphous Si₄O₅N₂ from interface 1", "bonds_angstrom": {"Si170": 1.61, "Si161": 1.627}, "bond_angles_degrees": [126], "iao_charge": -0.9, "O 1s shift, eV": {"HSE06": -0.18, "r²SCAN": -0.19, "PBEsol": -0.18}, "parts_of_PBEsol's_shift_eV": {"initial_state": -0.26, "final_state": 0.08}, "change_eV": {"HSE06": -0.11, "r²SCAN": -0.1, "PBEsol": -0.1}, "parts_of_PBEsol's_change_eV": {"initial_state": -0.15, "final_state": 0.05}}], "near_atoms_angstrom": {"F237": [-0.56, -0.14, 0.53], "Si149": [0.56, 0.14, -0.53], "O197": [-0.25, 0.06, -1.92], "N126": [1.17, 1.74, -0.32], "N128": [1.87, -0.99, -0.22], "O196": [1.49, -0.22, 2.22], "Si175": [0.38, 2.82, 0.74], "Si179": [2.39, -1.26, 1.39], "O215": [-1.22, 2.81, 0.46], "Si161": [0.59, 0.89, 2.98], "O190": [-0.99, 0.51, 3.06], "O218": [0.68, 2.34, 2.26], "Si178": [3.09, -0.91, -1.4], "Si165": [2.76, 2.02, -0.93], "Si111": [-0.82, -0.13, -3.45], "O205": [-0.57, -2.97, -2.03], "O223": [-3.2, 1.76, -0.79], "N131": [3.12, 0.72, -1.94], "N136": [2.68, -1.5, -2.94]}, "PBEsol's initial-state changes of the near atoms' lines, with no hole, eV": {"Si149 2p": 0.63, "O197 1s": 0.07, "N126 1s": 0.11, "N128 1s": 0.09, "O196 1s": -0.06, "Si175 2p": 0.02, "Si179 2p": 0.03, "O215 1s": -0.03, "Si161 2p": -0.04, "O190 1s": -0.15, "O218 1s": -0.03, "Si178 2p": 0.07, "Si165 2p": 0.08, "Si111 2p": 0.02, "O205 1s": 0.01, "O223 1s": -0.01, "N131 1s": 0.08, "N136 1s": 0.03}}], "agreement_of_the_functionals_on_the_changes": {"margin": 0.1, "all methods": {"on_each_atom's_sign": {"agree": 1, "disagree": 0, "too_close_to_tell": 1}, "on_each_pair's_order": {"agree": 1, "disagree": 0}}, "r²SCAN against HSE06": {"on_each_atom's_sign": {"agree": 1, "disagree": 0, "too_close_to_tell": 1}, "on_each_pair's_order": {"agree": 1, "disagree": 0}, "mean_difference": 0.0, "mean_absolute_difference_as_percent_of_the_mean_size": 2.0, "mean_absolute_difference_in_changes_between_atoms_as_percent_of_their_mean_size": 2.0}, "PBEsol against HSE06": {"on_each_atom's_sign": {"agree": 1, "disagree": 0, "too_close_to_tell": 1}, "on_each_pair's_order": {"agree": 1, "disagree": 0}, "mean_difference": -0.035, "mean_absolute_difference_as_percent_of_the_mean_size": 9.1, "mean_absolute_difference_in_changes_between_atoms_as_percent_of_their_mean_size": 9.1}}, "median minutes for one hole on 32 CPUs, with each functional starting from the last one's orbitals": {"PBEsol": 2.6, "r²SCAN": 3.7, "HSE06": 15.9}, "run_times": ["single points of the ground state in VASP, in PBEsol, then r²SCAN, then HSE06, 2 runs (236 atoms): 1,782 to 2,421 s each on 32 vCPUs (AMD EPYC).", "single points with a core hole in VASP, in PBEsol, then r²SCAN, then HSE06, 11 runs (236 atoms): 923 to 1,903 s each on 32 vCPUs (AMD EPYC, Intel Xeon)."]}